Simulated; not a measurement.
{"formula": "RbKAu4P2", "space_group": "I-4m2", "property": "refractive index and optical absorption", "method": {"name": "r²SCAN+rVV10 by independent particles, moved to HSE06's gap, without excitons, local fields, phonons or spin–orbit coupling", "program": "dft", "known_error": "In our tests on 54 crystals with direct gaps over 1.2 eV, it missed the refractive index measured below the gap by 3% on average, while Abbe numbers were about a quarter too high, and absorption near the edge was often only half the measured."}, "notes": ["If p, d or f levels of Au form a band edge, spin–orbit coupling mixes them, which can shrink the spread between polarisations.", "The remaining notes are on the crystal's structure and ground state.", "With spin–orbit coupling a gap in r²SCAN+rVV10 is usually too narrow, so it needn't be nearer the real one than the gap without."], "caution": "Some of these results are doubtful; see the notes after them.", "values": {"refractive_index_at_long_wavelengths": 3.42, "electronic_permittivity": 11.7, "refractive_index_at_589_nm": 3.92, "refractive_index_at_589_nm_by_polarisation": {"across c": 3.17, "along c": 5.09}, "birefringence_at_long_wavelengths": 0.282, "birefringence_at_589_nm": 1.92, "abbe_number": null, "onset_of_direct_absorption_at_1_per_μm_eV": 0.97, "onset_above_band_gap_eV": 0.01, "onset_of_direct_absorption_at_10_per_μm_eV": 1.38, "direct_absorption_at_589_nm_per_μm": 51, "efficiency_of_an_ideal_solar_cell_0.5_μm_thick_by_direct_absorption_percent": 30.5}, "structure": {"cell": {"a": 5.724, "c": 14.74}, "sites": [["Rb", "2a", 0, 0, 0], ["K", "2c", 0, 0.5, 0.25], ["Au", "8i", 0.2491, 0, 0.3744], ["P", "2b", 0, 0, 0.5], ["P", "2d", 0, 0.5, 0.75]], "relaxed_in": "r²SCAN+rVV10", "starting_structure": "a calculated one from the Open Quantum Materials Database"}, "ground_state": {"method": "r²SCAN+rVV10", "program": "dft", "energy_above_hull_meV_per_atom": 58, "magnetic_order": "none"}, "notes_on_the_results": {"notes": ["Every transition is moved up by 0.26 eV, which makes the least direct gap 0.96 eV, as in HSE06. That is also its band gap.", "The transition across r²SCAN+rVV10's least direct gap, at Γ, is allowed: its Kane energy 2|p|²/m is 6.27 eV, as a mean over polarisations (9.4 across c and 0.00 along c). That is summed over the 2 transitions within about 0.03 eV of the lowest.", "Some polarisation reaches 1 per μm at 0.96 eV, and at 1.39 eV all of them do, a spread of 0.43 eV. By axis, it is first reached at 0.96 eV across c and 1.39 eV along c.", "Up to 8 eV, the mean ε₂, smoothed by 0.1 eV, has peaks of 14 at 1.6 eV and 18 at 2.2 eV.", "Light of 589 nm lies above the direct gap, so the index there is the real part of a complex one, which we haven't tested and which can change fast with the wavelength. The mean index doesn't rise from 656 nm to 486, where it is 3.82 and 2.32, so it has no Abbe number.", "Sunlight (AM1.5G) offers 50.5 mA/cm² above the band gap of 0.96 eV, of which a film 500 nm thick on a mirror, with no reflection at its front, absorbs 49.5. With only the radiative loss of a perfect absorber with that gap, a film's efficiency would be 30.5%.", "Spin–orbit coupling, which is left out, narrows the least direct gap by 0.16 eV, and may move the onsets by as much.", "The onsets share the error of HSE06's gap. In our tests on 27 semiconductors to which it gave under 1 eV, HSE06 missed the measured gap by 0.2 eV on average.", "The remaining notes are on the crystal's structure and ground state.", "The crystal's relaxation began in space group I-4 with 8 atoms in the primitive cell, and ended within 0.03 Å of the higher symmetry of space group I-4m2.", "At its size, the gap in r²SCAN+rVV10 is typically 20 to 40% too narrow, by our tests, and can be under half the real one."]}, "run_times": {"this_property": ["HSE06 single point with band energies (8 atoms, 75 k-points, bands at 7 k-points): 22 s on 16 vCPUs (Intel Xeon).", "r²SCAN+rVV10 single point with independent-particle optics (8 atoms, 144 k-points, 36-point k-mesh for the optics, 95 bands, k·p interpolation between the k-points): 49 s on 4 vCPUs (Intel Xeon).", "r²SCAN+rVV10 single point with independent-particle optics (8 atoms, 144 k-points, 1 k-point for the optics, 14 empty bands): 48 s on 4 vCPUs (Intel Xeon).", "Together these used 12 vCPU-minutes."]}}